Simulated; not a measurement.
{"formula": "CsKCoCl4", "space_group": "P2_1/m", "property": "refractive index and optical absorption", "method": {"name": "r²SCAN+U+rVV10 by independent particles, moved to HSE06's gap, without excitons, local fields, phonons or spin–orbit coupling", "program": "dft", "known_error": "We have no test on magnets, and in our tests on 54 other crystals with direct gaps over 1.2 eV, it missed the refractive index measured below the gap by 3% on average."}, "notes": ["In a magnet one shift for all transitions is crude, and those within an ion's own shell, which colour many such crystals, are missing.", "The onsets share the error of HSE06's gap. In our tests on 44 magnetic insulators of 3d metals, HSE06 missed the measured gap, mostly an edge of absorption, by 0.7 eV on average, and was usually too wide.", "The remaining notes are on the crystal's structure and ground state.", "In our tests on five chlorides and bromides, the gap in r²SCAN with a U was up to 1.5 eV too narrow.", "r²SCAN+U+rVV10 can choose the wrong magnetic order, or give one to a crystal that really has none."], "values": {"refractive_index_at_long_wavelengths": 1.65, "electronic_permittivity": 2.73, "refractive_index_at_589_nm": 1.68, "refractive_index_at_589_nm_by_polarisation": {"at 37° from a": 1.67, "along b": 1.67, "at 14° from c": 1.68}, "birefringence_at_long_wavelengths": 0.012, "birefringence_at_589_nm": 0.012, "abbe_number": 42, "onset_of_direct_absorption_at_1_per_μm_eV": 4.68, "onset_above_band_gap_eV": 0.02, "onset_of_direct_absorption_at_10_per_μm_eV": 4.87, "direct_absorption_at_589_nm_per_μm": 0, "efficiency_of_an_ideal_solar_cell_0.5_μm_thick_by_direct_absorption_percent": 0.0}, "structure": {"cell": {"a": 6.354, "b": 7.101, "c": 9.912, "beta": 113.02}, "sites": [["Cs", "2e", 0.1555, 0.25, 0.4038], ["K", "2e", 0.3064, 0.25, 0.9732], ["Co", "2e", 0.6706, 0.25, 0.7873], ["Cl", "2e", 0.8616, 0.25, 0.0359], ["Cl", "2e", 0.8973, 0.25, 0.6607], ["Cl", "4f", 0.5541, 0.4911, 0.2649]], "relaxed_in": "r²SCAN+U+rVV10 (U = 2.3 eV on Co)", "starting_structure": "a calculated one from the Alexandria database"}, "ground_state": {"method": "r²SCAN+U+rVV10", "program": "dft", "energy_above_hull_meV_per_atom": 9, "magnetic_order": "antiferromagnetic"}, "notes_on_the_results": {"notes": ["Every transition is moved up by 1.03 eV, which makes the least direct gap 4.67 eV, as in HSE06. That is also its band gap, to within 0.02 eV.", "The transition across r²SCAN+U+rVV10's least direct gap is forbidden or nearly so: its Kane energy 2|p|²/m is under 0.01 eV. The first transition at that point whose mean Kane energy is 1 eV or more lies 2.39 eV higher.", "Some polarisation reaches 1 per μm at 4.67 eV, and at 4.79 eV all of them do, a spread of 0.11 eV. The first polarisation lies at 50° from b and the last at 30° from c, 83° apart.", "Up to 12 eV, the mean ε₂, smoothed by 0.1 eV, has 5 peaks, of which the lowest in energy and the most prominent are 0.54 at 4.9 eV, 0.78 at 5.8 eV, 0.94 at 7.1 eV and 2.2 at 8.1 eV."]}, "run_times": {"this_property": ["HSE06 single point with band energies (28 atoms, 8 k-points, bands at 6 k-points, spin-polarised): 81 s on 32 vCPUs (Intel Xeon).", "r²SCAN+U+rVV10 single point with independent-particle optics (28 atoms, 48 k-points, 24-point k-mesh for the optics, 290 bands, k·p interpolation between the k-points, spin-polarised): 80 s on 16 vCPUs (AMD EPYC).", "r²SCAN+U+rVV10 single point with independent-particle optics (28 atoms, 48 k-points, 1 k-point for the optics, 90 empty bands, spin-polarised): 2.8 min on 16 vCPUs (Intel Xeon).", "Together these used 1.8 vCPU-hours."]}}